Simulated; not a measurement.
{"formula": "Rb2Pd3Se4", "space_group": "Fddd", "property": "point defect", "of": {"defect": "F on Se's site"}, "method": {"name": "HSE06 supercell at one k-point, with the atoms held where r²SCAN+rVV10 left them after a search in PBEsol, and corrected for its size", "program": "VASP 6.6.1, with our DFT code for the band gap and the permittivities, and pydefect 0.10.1 for the correction"}, "notes": ["Charges from +1 to −1 were calculated, in a supercell of 54 atoms whose images lie 11.0 Å apart. There, at one mean-value k-point, away from Γ, VASP relaxed twelve defect structures with PBEsol, and then, with r²SCAN+rVV10, the best at each charge that the defect held. A relaxation stops, often at its first step in the second functional, once it is predicted to gain under 4 meV more in the first or 8 meV in the second, and that gain is counted. One that runs out of steps may have up to 50 meV left. The size correction (after Kumagai and Oba) uses a static permittivity of 8.7 to 10.7 by axis.", "Only the nearest neighbours are listed, so longer bonds may be left out."], "caution": "Some of these results are doubtful; see the notes after them.", "structure": {"origin_choice": 2, "cell": {"a": 6.36, "b": 11.051, "c": 26.861}, "sites": [["Rb", "16g", 0.125, 0.125, 0.5502], ["Pd", "8a", 0.125, 0.125, 0.125], ["Pd", "16g", 0.125, 0.125, 0.3746], ["Se", "32h", 0.1217, 0.2914, 0.0637]], "relaxed_in": "r²SCAN+rVV10", "starting_structure": "a calculated one from the Materials Project"}, "values": {"host_band_gap_eV": 1.63, "stable_charges": [1, 0, -1], "transition_levels": [{"charges": "+1/0", "above_valence_band_eV": 0.79, "below_conduction_band_eV": 0.84}, {"charges": "0/-1", "above_valence_band_eV": 1.57, "below_conduction_band_eV": 0.06}]}, "ground_state": {"method": "r²SCAN+rVV10", "program": "our DFT code", "energy_above_hull_meV_per_atom": 0, "magnetic_order": "none"}, "notes_on_the_results": {"notes": ["VASP then ran HSE06 on three of the defect's structures and on the perfect cell, with the atoms held. Those are the states that were stable in r²SCAN or might become so, and the hybrid hasn't tested any other charge. The valence-band top is the perfect cell's highest level, moved by r²SCAN's step from its k-point to the true top, and the gap of 1.6 eV is HSE06's by our DFT code.", "As the Fermi level rises through the gap, the defect's charge goes from +1 to 0, then −1. (+1/0) lies 0.79 eV above the valence-band top and 0.84 eV below the conduction-band bottom. (0/−1) lies 1.57 eV above the valence-band top and 0.06 eV below the conduction-band bottom.", "Counting from the valence-band top, the study from r²SCAN+rVV10's energies, in the same gap, has (+1/0) at 0.71 eV; (0/−1) at 1.28 eV.", "At a charge of +1, it has 3 Pd at 2.25 to 2.32 Å, where Se had 3 Pd at 2.47 Å, and lies 0.3 Å off the site. At a charge of 0, with one unpaired electron and 54% of the atoms' spin on one Pd, it has 2 Pd at 2.23 to 2.33 Å and 2 Rb at 2.91 to 2.94 Å, where Se had 3 Pd at 2.47 Å (of which 1 Pd is now 3.13 Å away), and lies 0.8 Å off the site. At a charge of −1, it has 2 Pd at 2.26 to 2.46 Å and 2 Rb at 2.77 Å, where Se had 3 Pd at 2.47 Å (of which 1 Pd is now 3.42 Å away), and lies 0.9 Å off the site.", "The level (0/−1) lies so near the conduction-band bottom that the charge −1 may not be stable.", "The remaining notes are on the crystal's structure and ground state.", "At its size, the gap in r²SCAN+rVV10 is typically 20 to 40% too narrow, by our tests, and can be under half the real one."], "on_the_method": {"known_error": "Twenty donors' levels were 0.13 eV from measured ones on average, but the eight deeper than 0.1 eV were 0.3 off and the worst 1.2."}}, "run_times": {"this_property": ["Our DFT code, r²SCAN single point, 2 runs (18 atoms): 17 s (20 k-points) and 32 s (96 k-points) on 4 vCPUs (AMD EPYC).", "Our DFT code, r²SCAN single point with band energies, 3 runs (18 atoms, 20 k-points): from 12 s (bands at 34 k-points) to 15 s (bands at 43 k-points) on 16 vCPUs (AMD EPYC), summing to 40 s.", "Our DFT code, HSE06 single point with band energies (18 atoms, 50 k-points, bands at 4 k-points): 5.9 min on 32 vCPUs (AMD EPYC).", "Our DFT code, r²SCAN single point with band energies (18 atoms, 75 k-points, bands at 4 k-points): 14 s on 4 vCPUs (AMD EPYC).", "Our DFT code, r²SCAN DFPT Γ-point phonons, permittivity and Born charges with their ground state (18 atoms, 75 k-points, further k-points of its own for the field's response): 2.0 min on 16 vCPUs (AMD EPYC).", "pydefect, finite-size charge corrections, 13 runs: 1 to 3 s each on 4 vCPUs (AMD EPYC), summing to 26 s.", "Its runs, timed or not, include those on the perfect crystal, and the semilocal search for the defect's structures."]}}